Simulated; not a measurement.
{"formula": "CaCl2", "space_group": "Pnnm", "property": "relaxed structure and ground state", "method": {"name": "rev-vdW-DF2", "program": "VASP 6.6.1", "in_general": "The crystal is relaxed with density functional theory in VASP, a plane-wave PAW code, using rev-vdW-DF2, a nonlocal van der Waals functional, with spin. DFT starts from a learned potential's guess (PET-MAD or PET-OMat) where that lies near the starting structure, and from the starting structure too where the guess goes far. A few collinear magnetic orders are tried wherever a moment survives, and the relaxation keeps the starting symmetry unless such an order lowers it. All this is at 0 K, for perfectly ordered crystals, without zero-point energy, spin–orbit coupling or a Hubbard U. VASP gives the energies, forces and stresses, and our own optimiser moves the atoms and the cell, with the stress corrected for the finite cutoff."}, "values": {"volume_Å3_per_atom": 27.47, "density_g_per_cm3": 2.24, "formation_energy_eV_per_atom": -2.612, "band_gap_eV": 5.39, "least_direct_gap_eV": 5.39, "magnetic_order": "none"}, "structure": {"cell": {"a": 6.173, "b": 6.471, "c": 4.127}, "sites": [["Ca", "2a", 0, 0, 0], ["Cl", "4g", 0.2641, 0.339, 0]], "relaxed_in": "rev-vdW-DF2", "starting_structure": "a measured one from the Crystallography Open Database", "before_relaxation": {"space_group": "Pnnm", "cell": {"a": 6.24, "b": 6.43, "c": 4.2}, "sites": [["Ca", "2a", 0, 0, 0], ["Cl", "4g", 0.275, 0.325, 0]]}}, "measured": ["Measured at an unlisted temperature: a = 6.240 Å, b = 6.430 Å and c = 4.200 Å (Zeitschrift für Kristallographie 90, 374, 1935; COD 1011280). Cells that old were often given in kX units, and so may be 0.2% too short. The relaxed volume is 2.2% smaller. In the measured cell, the relaxed fractional coordinates put every atom within 0.12 Å of its measured place."], "notes_on_the_results": {"notes": ["Relaxed CaCl₂: space group Pnnm, 6 atoms in the primitive cell, 27.47 Å³ per atom, 2.24 g/cm³", "Neighbours: Ca has 6 Cl at 2.73 Å [CaCl₆ octahedron, angles 82 to 98°]. Cl has 3 Ca at 2.73 Å.", "Formation energy: −2.612 eV per atom, from fcc Ca (space group Fm-3m) and Cl₂ molecules.", "Magnetism: no moments survive from a start with parallel spins.", "Band gap (rev-vdW-DF2): 5.39 eV, direct, at Γ. The valence bands are as high at a point near k = (0.3, 0, 0), to within 0.01 eV. Here k is in the reciprocal axes of the conventional cell."]}, "run_times": {"this_calculation": ["VASP, rev-vdW-DF2 single point, 2 runs (6 atoms): 18 s (24 k-points, spin-polarised, light settings) and 29 s (128 k-points) on 16 vCPUs (AMD EPYC).", "The learned potential PET-OMat, finite-difference Hessian to precondition DFT's relaxation (6 atoms): 9 s on 4 vCPUs (AMD EPYC).", "VASP, rev-vdW-DF2 relaxation (6 atoms, 24 k-points, 4 steps): 54 s on 16 vCPUs (AMD EPYC).", "VASP, rev-vdW-DF2 single point with band energies (6 atoms, 54 k-points, bands at 92 k-points): 60 s on 16 vCPUs (Intel Xeon).", "Together these used 44 vCPU-minutes."]}}